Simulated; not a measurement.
{"formula": "Ba2CoPdN", "space_group": "P4/mmm", "property": "optical response and colour of a metal", "method": {"name": "r²SCAN", "program": "dft", "known_error": "In our tests on 21 metals, its reflectance near 633 nm missed the measured one by 4 percentage points in the median, but by 19 to 28 in copper, TiN and AuAl₂, and in an earlier test by 38 in VN."}, "notes": ["The spectrum is that of independent particles, without local fields or spin–orbit coupling. The free electrons' damping isn't calculated, but taken as 0.1 eV. The transitions between bands are smeared by 0.1 eV, and their lifetimes, which would smooth peaks and dips, are left out.", "A reflectance is a flat surface's at normal incidence, and the colour is that of its mirror reflection in daylight. They and ε are means over polarisations. The film is free-standing and has that mean ε, and the sunlight is AM1.5G. The sphere is far smaller than the wavelength, and a value for a range is a mean over photon energy.", "These are the figures of the magnetic order that is given, and can change much with that order. The plasma energy and colour can be far off if the moments are false.", "The lowest plasmon is taken as the first energy at which ε₁ rises through zero with an ε₂ under 2, or under 5 if that zero is sharp. The strongest peak of energy loss can lie far higher. Over 8 eV ε₁ often grazes zero, so the plasmon can be many eV wide, and another zero could have counted. Its energy hasn't been tested against measurement.", "The remaining notes are on the crystal's structure and ground state.", "r²SCAN can give a metal moments that are too large, or that the real one lacks, and can choose the wrong order."], "values": {"unscreened_plasma_energy_of_free_electrons_eV": 1.78, "least_unscreened_plasma_energy_over_polarisations_eV": 1.51, "polarisation_of_plasmon_and_onset": "along c", "lowest_plasmon_eV": 8.85, "interband_onset_eV": null, "reflectance_percent": {"450 nm": 46, "550 nm": 45, "633 nm": 47, "650 nm": 47}, "permittivity_at_633_nm": {"ε1": 6.5, "ε2": 17}, "interband_ε2": {"0.5 eV": 17, "0.75 eV": 12, "1 eV": 12, "1.25 eV": 11, "1.5 eV": 12, "2 eV": 17, "3 eV": 9.9, "5 eV": 3.8}, "colour_CIELAB": {"L*": 73, "a*": 2, "b*": 0, "C*": 2}, "sunlight_absorbed_by_an_opaque_piece_percent": 57, "daylight_through_a_10_nm_film_percent": 29, "width_of_hyperbolic_range_eV": 0.0, "absorption_of_a_small_sphere_in_water_um2_per_um3": {"400 to 700 nm": 17, "700 to 1350 nm": 4.8}, "mean_interband_ε2_from_800_to_2500_nm": 12}, "structure": {"cell": {"a": 5.721, "c": 3.559}, "sites": [["Ba", "2e", 0, 0.5, 0.5], ["Co", "1a", 0, 0, 0], ["Pd", "1c", 0.5, 0.5, 0], ["N", "1b", 0, 0, 0.5]], "relaxed_in": "r²SCAN", "starting_structure": "a calculated one from the Alexandria database"}, "ground_state": {"method": "r²SCAN", "program": "dft", "energy_above_hull_meV_per_atom": 60, "magnetic_order": "antiferromagnetic"}, "notes_on_the_results": {"notes": ["The free electrons' plasma energy is 1.78 eV (1.5 across c and 2.2 along c). The plasmon is given for light polarised along c, where the crystal conducts best. That polarisation's ε₁ first rises through zero at 0.34 eV, but with an ε₂ of 20 that is too damped to count as a plasmon. The lowest zero that is sharp, or has little loss, is the plasmon at 8.85 eV.", "Up to 8 eV, the mean ε₂ of the transitions between bands has local peaks of 17 at 0.5 eV, 18 at 1.9 eV and 3.5 at 6.8 eV. For light polarised along c, the ε₂ of the transitions between bands is already over 1 at 0.3 eV, the lowest energy that is looked at, so no onset is given. A clear window, in which it stays under 1 just above the plasmon, is looked for only where the plasmon lies under 5 eV.", "At 633 nm, by axis, ε is 8.9 + 15i across c and 1.8 + 23i along c. Depending on the polarisation, it reflects 43% across c and 54% along c, a contrast of 12 points by the unrounded values.", "The absorption of a small sphere of it in water has no strong, clear peak between 0.5 and 5 eV, but rises to 71 μm² per μm³ by 5 eV. The sphere's plasmon needs ε₁ near −3.5 and a small ε₂.", "From 2.46 eV to 2.92 eV, ε₁ is negative for one polarisation and positive for another, and that is the widest of several such stretches. But to count as hyperbolic it has to be larger in size than ε₂ in both, and no such range is 0.05 eV wide. Within that stretch it comes nearest at 2.80 eV, where ε is 0.43 + 11i across c and −2.6 + 14i along c."]}, "run_times": {"this_property": ["r²SCAN single point with independent-particle optics (10 atoms, 360 k-points, 180-point k-mesh for the optics, 168 bands, k·p interpolation between the k-points, spin-polarised): 85 s on 16 vCPUs (AMD EPYC)."]}}